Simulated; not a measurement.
{"title": "Diffusion of Li through TiSi₂, by Si vacancies", "series": ["Guests in TiSi₂, on the Si site", "Li in silicides, on a non-metal's site"], "method": "Plane-wave PAW DFT in our DFT code, in a neutral periodic cell of the ideal crystal, of fixed size, at 0 K, with no zero-point energy or spin–orbit coupling. The learned potential PET-OMat-S 1.0 proposed starting structures, and gives none of the values. r²SCAN relaxed them with quicker settings: a 2×2×2 k-mesh, a smearing of 0.2 eV, coarser grids, larger cores for a host's late metals, and plane waves that fade out around 390 eV. r²SCAN's energies are single points at those structures, on a 6×6×5 mesh (interpolated from a coarser one) with that cutoff at 390 eV and a search for lower electronic and magnetic states, and are extrapolated from a smearing of 0.1 eV to none. PBEsol, RPBE and optB86b-vdW gave single points on the coarse mesh, with spin only where r²SCAN has moments and with those structures stretched to each one's own lattice, and take r²SCAN's correction for the mesh.", "search": "The potential found 25 forms and tried 66 paths between them. r²SCAN then made 18 relaxations, screened the saddles that could matter by single points, and made 17 climbing-image elastic bands, from bent starts. No saddle's vibrations were calculated. The search allows one vacancy, within 5.5 Å of the guest, and at most one host atom on a wrong site, so it leaves out clusters of vacancies. This is diffusion through the perfect lattice, while in a real film grain boundaries are often much faster.", "definitions": "The migration barrier is the highest saddle of the lowest path found on which the guest can travel without end, over the defect's lowest form. The pair has to travel as a whole, so the vacancy must also get round the guest, or leave it and come back. A binding energy is positive where the two attract. The activation energies are the highest saddle over the lone guest on its site, with and without the cost of making the vacancy, and hold at low temperature while few guests are paired. But where a vacancy costs less than the binding energy, most guests on these sites are paired in equilibrium, so the one with equilibrium vacancies counts from the pair, and equals the migration barrier. Clusters aren't allowed for. A guest that prefers another sort of site has to pay that difference too. A removed host atom goes to a reservoir at either of two limits. Each is where the host meets that pure element (hexagonal close-packed Ti; diamond-cubic Si) or, if that comes first, where the other element's vacancies cost nothing. Each method has its own limits, which are named as in r²SCAN. These are outer bounds, which ignore antisites, the host's other compounds and any that the guest would form. A relaxation volume is by how much the defect would swell the crystal at a fixed shape (which the bulk modulus also assumes), and directions are on the conventional cell's three axes.", "known_errors": "Against measurements, the main method's activation energies with equilibrium vacancies, taken at a pure element's chemical potential or midway between the two and not at these records' narrower limits, were 51% off on average (2.25 eV, and at worst 101% too high, for Mo in MoSi₂) for 10 cases in TiC, ZrC, NbC, NiAl, MoSi₂, TiSi₂, CoSi₂ and TiN, and 9 were too high. That misses our mark for the values. The other functionals erred alike. The cell's size and the search's limits explain a part. The rest, which wasn't tested, is probably that real samples are off stoichiometry, and diffuse by clusters of defects or along boundaries. So diffusion in a real film may be many decades faster. The barrier wasn't checked apart from the other terms. In tests, a final mesh 1.6 times as dense moved 9 barriers by 0.01 eV on average (0.4% of their size, and 0.03 eV at most), and 21 vacancies' formation energies by 0.03 eV on average (1.4% of their size, and 0.13 eV at most). Cells of twice the size moved 14 barriers by 0.09 eV on average (3.0% of their size, and 0.39 eV at most), and 12 vacancies' formation energies by 0.07 eV on average (2.3% of their size, and 0.29 eV at most). VASP in our DFT code's place moved 7 barriers by 0.01 eV on average (0.3% of their size, and 0.02 eV at most), and 4 vacancies' formation energies by 0.01 eV on average (0.3% of their size, and 0.02 eV at most). The search can miss a lower path or form. Of 53 routes that a test searched again, twice as hard and with other potentials, 4 ended with a saddle or a resting form over 0.1 eV lower, and 2 with one that much higher, by up to 23% of the barrier. Binding energies are less sure in proportion. The denser mesh moved 7 of them by 0.03 eV on average (9% of their size, and 0.06 eV at most), and the larger cells moved 10 by 0.04 eV (10%, and 0.14 eV at most).", "host": {"name": "TiSi₂", "structure": "the C54 phase", "space_group": "Fddd (70)", "r²SCAN lattice constants, Å": [4.779, 8.227, 8.523], "r²SCAN bulk modulus, GPa": 151, "supercell": "96 sites, at least 11.85 Å from their images", "formation energy, eV per atom": {"r²SCAN": -0.53, "PBEsol": -0.67, "RPBE": -0.52, "optB86b-vdW": -0.55}, "r²SCAN mean Bader charges, e": {"Ti": 1.25, "Si": -0.62}, "r²SCAN chemical potentials, in eV from the pure elements'": {"Ti-rich": {"Ti": 0.0, "Si": -0.79}, "Si-rich": {"Ti": -1.59, "Si": 0.0}}}, "values": {"migration barrier, eV": {"r²SCAN": 1.13, "PBEsol": 1.11, "RPBE": 1.03, "optB86b-vdW": 0.99}, "vacancy's formation energy, eV": {"against pure Si": {"r²SCAN": 2.46, "PBEsol": 2.91, "RPBE": 2.34, "optB86b-vdW": 2.54}, "Ti-rich": {"r²SCAN": 1.67, "PBEsol": 1.91, "RPBE": 1.56, "optB86b-vdW": 1.72}, "Si-rich": {"r²SCAN": 2.46, "PBEsol": 2.91, "RPBE": 2.34, "optB86b-vdW": 2.54}}, "activation energy with equilibrium vacancies, eV": {"Ti-rich": {"r²SCAN": 2.3, "PBEsol": 2.54, "RPBE": 2.16, "optB86b-vdW": 2.28}, "Si-rich": {"r²SCAN": 3.09, "PBEsol": 3.55, "RPBE": 2.93, "optB86b-vdW": 3.1}}, "binding energy of the lowest pair, eV": {"r²SCAN": 0.5, "PBEsol": 0.48, "RPBE": 0.43, "optB86b-vdW": 0.43}, "activation energy at a fixed concentration of vacancies, eV": {"r²SCAN": 0.63, "PBEsol": 0.64, "RPBE": 0.59, "optB86b-vdW": 0.56}, "r²SCAN binding energy of a pair 5.44 Å apart, partly with the quicker settings, eV": -0.04, "the path's highest hop that moves the guest": {"in which": "the guest moves 1.96 Å", "its top over the lowest pair, eV": {"r²SCAN": 0.14, "PBEsol": 0.11, "RPBE": 0.13, "optB86b-vdW": 0.11}}, "directions": "That barrier is for travel in all three dimensions.", "agreement": "r²SCAN, PBEsol, RPBE and optB86b-vdW put the migration barrier from 0.99 to 1.13 eV, a spread of 12% of r²SCAN's value."}, "rates": {"about": "Each is log₁₀ of a rate in s⁻¹, as ν exp(−E/kT) with that functional's energy. ν is 4 THz, the frequency in a sine-shaped well of the limiting hop's r²SCAN height, length and mass. That leaves out the entropy and the number of equivalent hops, which can add two or more decades, and an error of 0.1 eV is 0.75 decades at 400 °C.", "one pair's passages over the highest saddle": {"100 °C": {"r²SCAN": -2.7, "PBEsol": -2.4, "RPBE": -1.3, "optB86b-vdW": -0.8}, "400 °C": {"r²SCAN": 4.1, "PBEsol": 4.3, "RPBE": 4.9, "optB86b-vdW": 5.2}, "800 °C": {"r²SCAN": 7.3, "PBEsol": 7.4, "RPBE": 7.8, "optB86b-vdW": 8.0}}}, "the lowest form, in r²SCAN": {"form": "The guest is on a site of Si, 0.28 Å from its centre. Empty site: Si (2.2 Å from the guest).", "guest's nearest atoms' distances, Å": {"Ti": [2.59, 2.71, 2.76, 2.86, 2.91], "Si": [2.62, 2.62, 2.72, 2.82, 2.86, 3.0, 3.2]}, "guest's Bader charge, e": 0.84, "guest's Bader volume, Å³": 3.3, "guest's moment, μB": 0.0, "relaxation volume, Å³": 3.5, "atoms around the guest (x y z from it, Å)": "Ti -1.41 -0.86 -1.99; Si -0.09 2.61 0.27; Si 2.19 -1.43 0.21; Ti 2.36 1.30 0.28; Si -1.28 0.52 2.35; Ti 1.09 -0.80 2.41; Si -2.41 -1.45 0.24; Ti -2.55 1.28 0.25; Si -1.21 1.84 -1.83; Ti -0.12 -2.90 0.22; Si 1.04 -2.08 -1.90; Si 1.04 1.90 2.35; Si -1.28 -2.11 2.35"}, "the highest saddle, in r²SCAN": {"on a hop in which": "an atom of Si moves 2.59 Å", "that atom's nearest atoms' distances, Å": {"Li": [2.46], "Si": [2.47, 2.91, 2.96], "Ti": [2.48, 2.5, 2.94, 3.17]}, "guest's nearest atoms' distances, Å": {"Si": [2.46, 2.53, 2.62, 2.64, 2.66, 2.98, 3.09, 3.16], "Ti": [2.53, 2.58, 2.72, 2.87, 2.88]}, "guest's Bader charge, e": 0.82, "guest's Bader volume, Å³": 2.9, "guest's moment, μB": 0.0, "relaxation volume, Å³": 5.2, "atoms around the guest (x y z from it, Å)": "Si -0.29 2.26 -0.92; Si -1.19 0.77 2.09; Ti 1.23 -0.60 2.13; Ti -1.21 -0.47 -2.23; Si 2.31 -1.23 -0.07; Si -2.32 -1.26 -0.08; Si 1.20 0.80 -2.23; Ti 0.00 -2.72 -0.08; Ti 2.43 1.53 -0.09; Ti -2.48 1.45 -0.03; Si -1.15 -1.86 2.02; Si 1.15 -1.86 -2.18; Si 1.16 2.13 2.03"}, "path": {"about": "Energies here are r²SCAN's with the quicker settings, over form A, which is the lowest with the final ones. These hops can be repeated without end, and each round advances the guest by 2.44 Å along [1 0 -1] on average.", "forms": {"A": {"energy, eV": 0.0, "form": "The guest is on a site of Si, 0.28 Å from its centre. Empty site: Si (2.2 Å from the guest)."}, "B": {"energy, eV": 0.6, "form": "The guest is on a site of Si, 0.05 Å from its centre. Empty site: Si (3.2 Å from the guest)."}, "C": {"energy, eV": 0.47, "form": "The guest is on a site of Si, 0.16 Å from its centre. Empty site: Si (2.5 Å from the guest)."}}, "hops": [{"from": "A", "to": "B", "in which": "an atom of Si moves 2.67 Å", "top, eV": 0.84}, {"from": "B", "to": "C", "in which": "an atom of Si moves 2.59 Å", "top, eV": 1.11}, {"from": "C", "to": "B", "in which": "an atom of Si moves 2.59 Å", "top, eV": 1.11}, {"from": "B", "to": "A", "in which": "an atom of Si moves 2.67 Å", "top, eV": 0.84}, {"from": "A", "to": "A", "in which": "the guest moves 1.96 Å", "top, eV": 0.12}]}, "run_times": ["r²SCAN relaxation of the perfect supercell, in our DFT code (96 atoms): 31 s on 16 vCPUs (AMD EPYC).", "r²SCAN single points at the full cutoff, on the fine mesh with a search for lower electronic states, and on the coarse mesh, in our DFT code, 10 runs (95 to 96 atoms): 297 to 796 s each on 16 vCPUs (AMD EPYC).", "single points in PBEsol, RPBE, optB86b-vdW, in our DFT code, 4 runs (95 to 96 atoms): 45 to 723 s each on 8 vCPUs (AMD EPYC).", "relaxations of a reference crystal or molecule in each functional, in our DFT code, 8 runs (2 to 8 atoms): 5 to 85 s each on 8 vCPUs (AMD EPYC).", "a search for forms and paths with the learned potential PET-OMat-S 1.0, which only proposes structures (95 atoms): 331 s on 8 vCPUs (AMD EPYC).", "a stretch of the search for the lowest path, which is many r²SCAN relaxations and elastic bands, in our DFT code, 2 runs (95 atoms): 542 to 2,762 s each on 16 vCPUs (AMD EPYC).", "a search for single sites' forms with the learned potential PET-OMat-S 1.0, which only proposes structures, 2 runs (95 to 96 atoms): 46 to 204 s each on 4 vCPUs (AMD EPYC).", "r²SCAN relaxations of one site, in our DFT code, 2 runs (95 to 96 atoms): 44 to 213 s each on 8 vCPUs (AMD EPYC)."]}